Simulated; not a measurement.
{"formula": "Ba3Zn2As2P2", "space_group": "C2/m", "property": "relaxed structure and formation energy", "method": {"name": "r²SCAN+rVV10", "program": "dft"}, "notes": ["A learned potential took the relaxation's first steps, and DFT finished it. No distortion of lower symmetry was looked for, except any that an order of spins or orbitals brings, so the crystal may be unstable against one.", "The hull is built from a list of measured and predicted phases of these elements, in the same method. Most of those were relaxed by a learned potential and then loosely by DFT, which in a few left the potential's cell as it was.", "A label such as Ba1 counts that element's sites, in the structure's order.", "The formation energy is relative to bcc Ba, hcp Zn, grey As and black P (measured enthalpies usually start from red P or else from white P, which lies higher).", "Our list of phases has no other structure of this formula, so none was compared."], "caution": "Some of these results are doubtful; see the notes after them.", "structure": {"cell": {"a": 16.583, "b": 4.376, "c": 7.183, "beta": 113.22}, "sites": [["Ba", "2a", 0, 0, 0], ["Ba", "4i", 0.1473, 0, 0.5812], ["Zn", "4i", 0.3264, 0, 0.0355], ["As", "4i", 0.4881, 0, 0.3199], ["P", "4i", 0.2063, 0, 0.1562]], "relaxed_in": "r²SCAN+rVV10", "before_relaxation": {"source": "a calculated one, made by putting other elements into a structure from the Materials Project or the Crystallography Open Database and relaxing it with the learned potential PET-OMat", "space_group": "C2/m", "cell": {"a": 16.738, "b": 4.46, "c": 7.238, "beta": 112.98}, "sites": [["Ba", "2a", 0, 0, 0], ["Ba", "4i", 0.1463, 0, 0.5858], ["Zn", "4i", 0.3264, 0, 0.034], ["As", "4i", 0.4897, 0, 0.3189], ["P", "4i", 0.2063, 0, 0.1552]]}}, "values": {"formation_energy_eV_per_atom": -1.034, "energy_above_hull_meV_per_atom": 27, "cohesive_energy_eV_per_atom": 3.62, "band_gap_eV": 0.0, "states_at_fermi_level_per_eV_per_atom": 0.09, "unenhanced_sommerfeld_coefficient_mJ_per_K2_per_mol_of_atoms": 0.22, "density_g_per_cm3": 5.23, "volume_Å3_per_atom": 26.62, "magnetic_order": "none", "dimensions_of_bonding": 3, "is_polar": false, "nearest_neighbours_Å": {"As–As": 2.46, "Zn–P": 2.47, "Ba–P": 3.15}, "neighbours": {"Ba1": "2 P at 3.15 Å and 4 As at 3.23 Å [BaP₂As₄ octahedron, angles 84 to 96°]", "Ba2": "3 P (2 at 3.26 and 1 at 3.55 Å), 4 As (2 at 3.37 and 2 at 3.40 Å) and 3 Zn (2 at 3.41 and 1 at 3.44 Å) [1 more P at 3.85 Å]", "Zn": "3 P (1 at 2.47 and 2 at 2.53 Å) and 1 As at 2.65 Å [ZnP₃As tetrahedron, angles 99 to 120°]", "As": "1 As at 2.46 Å, 1 Zn at 2.65 Å (As–As–Zn 120°) and 6 Ba (2 at 3.23, 2 at 3.37 and 2 at 3.40 Å)", "P": "3 Zn (1 at 2.47 and 2 at 2.53 Å) and 4 Ba (1 at 3.15, 2 at 3.26 and 1 at 3.55 Å)"}, "shortest_distances_of_other_pairs_Å": {"Zn–Zn": 3.23, "Ba–Ba": 3.92}, "lowest_mixture_of_other_formulas": [{"formula": "Ba2ZnAs2", "space_group": "Ibam", "share_of_atoms": 0.37, "formation_energy_eV_per_atom": -1.173, "structure_is_from": "the Materials Project"}, {"formula": "BaZn2P2", "space_group": "Pnma", "share_of_atoms": 0.37, "formation_energy_eV_per_atom": -0.853, "structure_is_by_analogy": true}, {"formula": "Ba3As4", "space_group": "Fdd2", "share_of_atoms": 0.13, "formation_energy_eV_per_atom": -1.213, "structure_is_by_analogy": true}, {"formula": "Ba3P4", "space_group": "Fdd2", "share_of_atoms": 0.13, "formation_energy_eV_per_atom": -1.186, "structure_is_from": "the Materials Project"}], "energy_above_that_mixture_meV_per_atom": 27}, "notes_on_the_results": {"notes": ["The states at the Fermi level are averaged over about 0.1 eV. Its bands overlap so little that this average may be what gives it most of them, so they and the Sommerfeld coefficient are only rough.", "Through its 4 As and 2 P, Ba1 shares faces with 2 Ba, edges with 4 Ba and 4 Zn, and corners with 12 Ba (Ba–P/As–Ba 125 to 144°) and 2 Zn. Through its 4 As and 3 P, Ba2 shares faces with 4 Ba, edges with 5 Ba and 3 Zn, and corners with 6 Ba and 7 Zn. Through its 1 As and 3 P, Zn shares edges with 5 Ba and 2 Zn, and corners with 8 Ba and 2 Zn (Zn–P–Zn 120°).", "No moments survive from a start with parallel spins.", "It has no gap, as the valence and conduction bands overlap, by at least 0.14 eV.", "Its bands, in r²SCAN+rVV10, touch or overlap only slightly, and that functional can close a real gap."], "on_the_method": {"known_error": "On compounds with a large volume per atom in our tests, it missed measured formation enthalpies by 0.06 eV per atom and volumes by 1.7% on average. Its competing phases and elements may have used any of our builds. Put on one zero, their energies agreed within 0.13 meV per atom in nine of ten, but about one magnetic run in fifty ended in another state."}}, "run_times": {"relaxation_and_ground_state": ["The learned potential PET-MAD, first guess at the structure, which DFT may not use (9 atoms): 9 s on 4 vCPUs (AMD EPYC).", "r²SCAN+rVV10 single point, 4 runs (9 atoms): from 7 s (48 k-points, light settings) to 18 s (160 k-points) on 4 vCPUs, summing to 48 s.", "r²SCAN+rVV10 single point (9 atoms, 192 k-points): 8 s on 16 vCPUs (AMD EPYC).", "r²SCAN+rVV10 relaxation (9 atoms, 80 k-points, 6 steps): 11 s on 16 vCPUs (AMD EPYC).", "r²SCAN+rVV10 single point with band energies, 2 runs (9 atoms, 96 k-points): 5 s (bands at 53 k-points) and 11 s (bands at 157 k-points) on 16 vCPUs (AMD EPYC).", "r²SCAN+rVV10 single point with band energies (9 atoms, 96 k-points, bands at 26 k-points): 14 s on 4 vCPUs (AMD EPYC).", "Together these used 14 vCPU-minutes."]}}